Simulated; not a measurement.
{"formula": "RhPd5", "space_group": "Cmmm", "property": "electric field gradients and quadrupole couplings", "method": {"name": "r²SCAN", "program": "our DFT code", "known_error": "In our tests on 74 crystals, none a known magnet or with a U, 83 quadrupole couplings lay typically 10% from the measured ones, but small ones can be far off, and in four salts with nearly degenerate d orbitals Fe's Mössbauer splittings were mostly 1.6 to 3 times too large."}, "notes": ["The gradients are for atoms at rest. Vzz is the tensor's principal value of largest size. A coupling is the size of eQVzz/h, for the isotope's tabulated quadrupole moment Q (Stone, IAEA, INDC(NDS)-0833, 2021). A site's number counts its element's sites in the structure's order.", "The gradients are those of the magnetic state, whose order, uneven filling of the orbitals or slight distortion can give a site a gradient or an asymmetry that the structure's symmetry forbids. Where it makes a site's atoms differ, the largest is given. An NQR line leaves out the hyperfine field of that order, which would split it.", "The remaining notes are on the crystal's structure and ground state.", "r²SCAN can give a metal moments that are too large, or that the real one lacks, and can choose the wrong order."], "caution": "Some of these results are doubtful; see the notes after them.", "values": {"sites": {"Rh": {"Vzz_1e21_V_per_m2": -0.77, "asymmetry": 0.02}, "Pd1": {"Vzz_1e21_V_per_m2": -1.55, "asymmetry": 0.56, "Vzz_axis": "along b", "isotope": "105Pd", "quadrupole_coupling_size_MHz": 24.7, "highest_NQR_line_MHz": 7.02}, "Pd2": {"Vzz_1e21_V_per_m2": 0.6, "asymmetry": 0.32, "Vzz_axis": "along a", "isotope": "105Pd", "quadrupole_coupling_size_MHz": 9.6, "highest_NQR_line_MHz": 2.82}, "Pd3": {"Vzz_1e21_V_per_m2": 0.49, "asymmetry": 0.59, "Vzz_axis": "along b", "isotope": "105Pd", "quadrupole_coupling_size_MHz": 7.84, "highest_NQR_line_MHz": 2.22}}}, "structure": {"cell": {"a": 3.893, "b": 11.741, "c": 3.9}, "sites": [["Rh", "2a", 0, 0, 0], ["Pd", "2c", 0.5, 0, 0.5], ["Pd", "4i", 0, 0.3357, 0], ["Pd", "4j", 0, 0.1657, 0.5]], "relaxed_in": "r²SCAN", "starting_structure": "a calculated one from the Alexandria database"}, "ground_state": {"method": "r²SCAN", "program": "our DFT code", "energy_above_hull_meV_per_atom": 41, "magnetic_order": "ferromagnetic"}, "notes_on_the_results": {"notes": ["At Pd1, a coarser mesh of k-points changes the gradient by 8%.", "At Pd2, a coarser mesh of k-points changes the gradient by 8%.", "At Pd3, a coarser mesh of k-points changes the gradient by 11%.", "By Löwdin's projections, Pd1's d orbitals hold 9.24 electrons, and dxy + dx²−y² − (dxz + dyz)/2 − dz² is −0.04, with z along the axis of Vzz; Pd2's d orbitals hold 9.27 electrons, and dxy + dx²−y² − (dxz + dyz)/2 − dz² is +0.01, with z along the axis of Vzz; Pd3's d orbitals hold 9.25 electrons, and dxy + dx²−y² − (dxz + dyz)/2 − dz² is +0.01, with z along the axis of Vzz. These counts move charge from anions to cations, so they compare only between sites with like neighbours, and to about 0.03 electron. A positive imbalance makes Vzz more positive, but uneven p orbitals, which aren't counted, often outweigh it.", "The gradient at Pd1, Pd2 and Pd3 is what is left of large parts that cancel. In our repeats of gradients over 0.3 × 10²¹ V/m² that passed our other checks, our DFT code's and VASP's sizes differed by over a quarter at 3 of 36 sites of Pd and 12 of 55 of Pt.", "At Rh, a coarser mesh of k-points may change the gradient by up to a quarter, or by 0.04 × 10²¹ V/m² where it is small.", "The remaining notes are on the crystal's structure and ground state.", "Another structure of this formula, one from Alexandria in space group P4/mmm, lies 17 meV per atom below the crystal.", "The ground state leaves out spin–orbit coupling, which is strong on Rh, and can change or remove the moments, and with them the order and any gap."]}, "run_times": {"this_property": ["Our DFT code, r²SCAN single point with electric field gradients, 2 runs (6 atoms, spin-polarised): 28 s (2,112 k-points) and 54 s (4,500 k-points) on 16 vCPUs (AMD EPYC).", "Our DFT code, r²SCAN single point (6 atoms, 972 k-points, spin-polarised): 2.7 min on 4 vCPUs (Intel Xeon).", "Together these used 33 vCPU-minutes."]}}